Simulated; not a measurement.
{"formula": "CaZnSn", "space_group": "P6_3mc", "property": "optical response and colour of a metal", "method": {"name": "r²SCAN", "program": "dft", "known_error": "In our tests on 21 metals, its reflectance near 633 nm missed the measured one by 4 percentage points in the median, but by 19 to 28 in copper, TiN and AuAl₂, and in an earlier test by 38 in VN."}, "notes": ["The spectrum is that of independent particles, without local fields or spin–orbit coupling. The free electrons' damping isn't calculated, but taken as 0.1 eV. The transitions between bands are smeared by 0.1 eV, and their lifetimes, which would smooth peaks and dips, are left out.", "A reflectance is a flat surface's at normal incidence, and the colour is that of its mirror reflection in daylight. They and ε are means over polarisations. The film is free-standing and has that mean ε, and the sunlight is AM1.5G. The sphere is far smaller than the wavelength, and a value for a range is a mean over photon energy.", "The lowest plasmon is taken as the first energy at which ε₁ rises through zero with an ε₂ under 2, or under 5 if that zero is sharp. The strongest peak of energy loss can lie far higher. Over 8 eV ε₁ often grazes zero, so the plasmon can be many eV wide, and another zero could have counted. Its energy hasn't been tested against measurement."], "values": {"unscreened_plasma_energy_of_free_electrons_eV": 1.67, "least_unscreened_plasma_energy_over_polarisations_eV": 1.32, "polarisation_of_plasmon_and_onset": "across c", "lowest_plasmon_eV": 12.98, "interband_onset_eV": null, "reflectance_percent": {"450 nm": 64, "550 nm": 69, "633 nm": 57, "650 nm": 56}, "permittivity_at_633_nm": {"ε1": 37, "ε2": 30}, "interband_ε2": {"0.5 eV": 5.7, "0.75 eV": 1.7, "1 eV": 1.6, "1.25 eV": 9.8, "1.5 eV": 16, "2 eV": 35, "3 eV": 15, "5 eV": 5.7}, "colour_CIELAB": {"L*": 85, "a*": -7, "b*": 2, "C*": 7}, "sunlight_absorbed_by_an_opaque_piece_percent": 46, "daylight_through_a_10_nm_film_percent": 8, "width_of_hyperbolic_range_eV": 0.0, "absorption_of_a_small_sphere_in_water_um2_per_um3": {"400 to 700 nm": 8.9, "700 to 1350 nm": 1.3}, "mean_interband_ε2_from_800_to_2500_nm": 6.3}, "structure": {"cell": {"a": 4.644, "c": 7.58}, "sites": [["Ca", "2a", 0, 0, 0], ["Zn", "2b", "1/3", "2/3", 0.1885], ["Sn", "2b", "1/3", "2/3", 0.7804]], "relaxed_in": "r²SCAN", "starting_structure": "a measured one from the Crystallography Open Database"}, "ground_state": {"method": "r²SCAN", "program": "dft", "energy_above_hull_meV_per_atom": 0, "magnetic_order": "none"}, "notes_on_the_results": {"notes": ["The free electrons' plasma energy is 1.67 eV (1.8 across c and 1.3 along c). The plasmon is given for light polarised across c, where the crystal conducts best. That polarisation's ε₁ first rises through zero at 0.36 eV, but with an ε₂ of 15 that is too damped to count as a plasmon. The lowest zero that is sharp, or has little loss, is the plasmon at 12.98 eV.", "Up to 8 eV, the mean ε₂ of the transitions between bands has a local peak of 57 at 2.2 eV. For light polarised across c, the ε₂ of the transitions between bands is already over 1 at 0.3 eV, the lowest energy that is looked at, so no onset is given. A clear window, in which it stays under 1 just above the plasmon, is looked for only where the plasmon lies under 5 eV.", "At 633 nm, depending on the polarisation, it reflects 56% across c and 61% along c, a contrast of 6 points by the unrounded values.", "The absorption of a small sphere of it in water has no strong, clear peak between 0.5 and 5 eV, but rises to 82 μm² per μm³ by 5 eV. The sphere's plasmon needs ε₁ near −3.5 and a small ε₂.", "From 2.16 eV to 2.32 eV, ε₁ is negative for one polarisation and positive for another, and that is the widest of several such stretches. But to count as hyperbolic it has to be larger in size than ε₂ in both, and no such range is 0.05 eV wide. Within that stretch it comes nearest at 2.23 eV, where ε is 13 + 52i across c and −17 + 61i along c."]}, "run_times": {"this_property": ["r²SCAN single point with independent-particle optics (6 atoms, 600 k-points, 51 empty bands): 18 min on 4 vCPUs (Intel Xeon)."]}}